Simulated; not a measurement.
{"formula": "TiAl3", "space_group": "I4/mmm", "property": "lattice thermal conductivity", "of": {"temperature_K": 600}, "method": {"name": "the phonons' Boltzmann equation with three-phonon, four-phonon and isotope scattering but none by electrons, and wave-like tunnelling between branches, on forces from r²SCAN", "program": "The DFT code, phono3py 4.13 and FourPhonon 1.3, with our own scripts for the force constants", "known_error": "In our test on six metals, against the lattice's part in published calculations that have the electrons' scattering, three came within 15% and three were about 2 to 4 times too high, and four carbides and nitrides that we checked for their high values were 4 to 9 times too high."}, "notes": ["The conductivity is a mean over directions, for the perfect lattice as it is at 0 K, whether or not that survives to this temperature.", "The force constants were fitted to the forces in 96 randomly displaced supercells, without the long-range forces of Born charges, which need a gap.", "In r²SCAN the crystal has no gap, or one of under 0.1 eV. Heat that electrons carry, which is most of a good metal's, is left out, and so is their scattering of phonons. In our test, InAs, InSb and black phosphorus, whose calculated gaps are under 0.1 eV, came within 13% of their measured conductivities. Cu, TiC and θ-TaN came within 15% of the lattice's part in published calculations that have that scattering, but W was 4 times as high. Al was about 2 to 3.5 times as high as published even without it. TiN, HfN, TaC and NbC, which were checked for their high values, were 4 to 9 times as high as published lattice parts.", "The strongest bonds set the cubic forces' share, which says little of a loosely held atom.", "The carriers' medians are weighted by the heat that each mode carries, and that of the free path needn't be the product of the other two. These medians follow whichever modes still carry the heat, so more scattering can raise them.", "The carriers' speed along a direction is only its part that way, and the figures that name no direction are of the mean.", "Branches are counted from the lowest at each wavevector.", "The phonons' mesh has 4,046 wavevectors, and a listed mode's share of the heat is that of all its equivalent wavevectors together. The modes nearest Γ also stand for the longer waves that the mesh misses, so their shares, and those of the lowest frequencies, depend on the mesh. The four-phonon rates are sampled at random, so the lifetime and share of a mode that is scattered mostly that way can be far off.", "Tunnelling between branches is in the conductivity, and is left out of the shares of the heat and of the medians.", "The grains' walls are taken to scatter every phonon. The values by axis within one grain have the bulk crystal's tunnelling.", "An element's sites are numbered in the order in which the structure lists them.", "The heat capacity and the diffusivity too are the vibrations' alone.", "The supercells' electrons are smeared by 0.2 eV, which weakens any anomaly that comes from the Fermi surface.", "Wavevectors q are in the reciprocal axes of the conventional cell."], "caution": "The crystal's structure or ground state is in some doubt; see the notes after the results.", "structure": {"cell": {"a": 3.824, "c": 8.562}, "sites": [["Ti", "2a", 0, 0, 0], ["Al", "2b", 0, 0, 0.5], ["Al", "4d", 0, 0.5, 0.25]], "relaxed_in": "r²SCAN", "starting_structure": "a calculated one from the Materials Project"}, "values": {"conductivity_W_per_m_K": 17, "conductivity_by_axis_W_per_m_K": {"a": 21, "b": 21, "c": 9.5}, "isotopically_pure_conductivity_W_per_m_K": 18, "conductivity_in_100_nm_grains_W_per_m_K": 14, "conductivity_by_axis_within_one_100_nm_grain_W_per_m_K": {"a": 17, "b": 17, "c": 7.3}, "frequency_below_which_heat_is_carried_in_100_nm_grains_cm-1": {"50%": 215, "90%": 301}, "percent_of_heat_by_the_lowest_three_branches_in_100_nm_grains": 49, "lattice_thermal_diffusivity_mm2_per_s": 6.7, "isochoric_heat_capacity_MJ_per_m3_K": 2.55, "heat_carriers": {"median_free_path_nm": 15, "median_speed_km_per_s": 3.8, "median_lifetime_ps": 4.0, "percent_of_heat_capacity_that_carries_half_the_heat": 7.5}, "heat_carriers_along_the_best_direction": {"median_speed_km_per_s": 2.8, "median_lifetime_ps": 4.0, "percent_of_heat_capacity_that_carries_half_the_heat": 5.5}, "heat_carriers_along_the_worst_direction": {"median_speed_km_per_s": 3.2, "median_lifetime_ps": 3.8, "percent_of_heat_capacity_that_carries_half_the_heat": 1.6}, "frequency_below_which_heat_is_carried_cm-1": {"50%": 205, "90%": 293}, "percent_of_heat_by_frequency_cm-1": {"0 to 50": 7, "50 to 100": 9, "100 to 150": 14, "150 to 200": 18, "200 to 250": 26, "250 to 300": 18, "300 to 350": 8, "over 350": 1}, "percent_of_heat_by_branch": {"1": 13, "2": 17, "3": 24, "4": 10, "5": 12, "6": 7, "7 to 12": 18}, "modes_that_carry_the_most_heat": [{"branch": 3, "at": "q = (1/17, 0, 0)", "equivalent_wavevectors": 4, "frequency_cm-1": 40, "speed_km_per_s": 7.7, "lifetime_ps": 42, "percent_of_heat": 1.8}, {"branch": 3, "at": "q = (0, 0, 1/7)", "equivalent_wavevectors": 2, "frequency_cm-1": 46, "speed_km_per_s": 8.2, "lifetime_ps": 41, "percent_of_heat": 1.1}, {"branch": 1, "at": "q = (1/17, 0, 1/7)", "equivalent_wavevectors": 8, "frequency_cm-1": 38, "speed_km_per_s": 4.9, "lifetime_ps": 35, "percent_of_heat": 1.1}, {"branch": 3, "at": "q = (1/17, 0, 1/7)", "equivalent_wavevectors": 8, "frequency_cm-1": 63, "speed_km_per_s": 8.2, "lifetime_ps": 11, "percent_of_heat": 1.0}, {"branch": 3, "at": "q = (2/17, 1/17, 1/7)", "equivalent_wavevectors": 16, "frequency_cm-1": 110, "speed_km_per_s": 8.3, "lifetime_ps": 5.2, "percent_of_heat": 0.7}, {"branch": 2, "at": "q = (1/17, 0, 1/7)", "equivalent_wavevectors": 8, "frequency_cm-1": 45, "speed_km_per_s": 5.9, "lifetime_ps": 14, "percent_of_heat": 0.7}, {"branch": 1, "at": "q = (1/17, 0, 0)", "equivalent_wavevectors": 4, "frequency_cm-1": 28, "speed_km_per_s": 5.4, "lifetime_ps": 30, "percent_of_heat": 0.6}, {"branch": 3, "at": "q = (1/17, 1/17, 0)", "equivalent_wavevectors": 4, "frequency_cm-1": 67, "speed_km_per_s": 9.1, "lifetime_ps": 12, "percent_of_heat": 0.6}], "heat_capacity_weighted_anharmonic_linewidth_percent_of_frequency": 1.1, "cubic_forces_at_classical_thermal_displacements_percent_of_harmonic": 18, "four_phonon_percent_of_heat_carrying_phonons_scattering": 29, "tunnelling_percent_of_conductivity": 2}, "ground_state": {"method": "r²SCAN", "program": "dft", "energy_above_hull_meV_per_atom": 9, "magnetic_order": "none"}, "notes_on_the_results": {"notes": ["The conductivity would be 62% higher without four-phonon scattering, and 4% lower in the relaxation-time approximation. The rise without four-phonon scattering is more than those collisions' share suggests, partly since it rests on modes with little other scattering, which are sampled coarsely.", "Our own correction for the longest sound waves, which phono3py's mesh samples poorly, gives 4% of the conductivity.", "By the fitted force constants, the lowest optical mode at Γ is 206 cm⁻¹, moving the atoms mostly along c, with 67% of its kinetic energy on Al (67% on Al1) and 33% on Ti; and the lowest mode of the waves that double the cell, at q = (1/2, 0, 1/2), is 166 cm⁻¹, moving the atoms mostly along c, with 100% of its kinetic energy on Al (72% on Al1 and 28% on Al2).", "A separate calculation of its harmonic spectrum, by frozen waves, found no imaginary mode at its own wavevectors.", "The remaining notes are on the crystal's structure and ground state.", "The crystal lies 9 meV per atom above another structure of this formula, in space group I4/mmm too but with its atoms arranged differently."]}, "run_times": {"this_property": ["Drawing of randomly displaced supercells: 1 s on 4 vCPUs (AMD EPYC).", "r²SCAN single point, 98 runs: from 5 s (20 atoms, 60 k-points) to 27 s (32 atoms, 100 k-points) on 16 vCPUs (AMD EPYC), summing to 16 min.", "r²SCAN single point, 2 runs (16 atoms, 75 k-points): 15 s each on 4 vCPUs (AMD EPYC).", "phono3py and FourPhonon, phonon Boltzmann transport with three-phonon scattering and randomly sampled four-phonon processes, after a fit of force constants to given forces (4 atoms, 4,046 three-phonon q-points): 3.7 min on 16 vCPUs (AMD EPYC).", "Together these used 5.4 vCPU-hours."]}}